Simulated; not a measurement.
{"formula": "C4H8Br2O2Zn", "space_group": "P2_1/c", "property": "refractive index and optical absorption", "method": {"name": "r²SCAN+rVV10 by independent particles, moved to HSE06's gap, without excitons, local fields, phonons or spin–orbit coupling", "program": "dft", "known_error": "In our tests on 54 crystals with direct gaps over 1.2 eV, it missed the refractive index measured below the gap by 3% on average, while Abbe numbers were about a quarter too high, and absorption near the edge was often only half the measured."}, "notes": ["Local fields would lower the index and the absorption most for light polarised perpendicular to its chains.", "The remaining notes are on the crystal's structure and ground state.", "The gap in r²SCAN+rVV10 is typically 20 to 30% too narrow, by our tests."], "caution": "Some of these results are doubtful; see the notes after them.", "values": {"refractive_index_at_long_wavelengths": 1.67, "electronic_permittivity": 2.78, "refractive_index_at_589_nm": 1.69, "refractive_index_at_589_nm_by_polarisation": {"nearly perpendicular to the ab plane": 1.65, "along b": 1.69, "at 6° from a": 1.73}, "birefringence_at_long_wavelengths": 0.079, "birefringence_at_589_nm": 0.086, "abbe_number": 45, "onset_of_direct_absorption_at_1_per_μm_eV": 5.99, "onset_above_band_gap_eV": 0.08, "onset_of_direct_absorption_at_10_per_μm_eV": 6.2, "direct_absorption_at_589_nm_per_μm": 0, "efficiency_of_an_ideal_solar_cell_0.5_μm_thick_by_direct_absorption_percent": 0.0}, "structure": {"cell": {"a": 7.065, "b": 11.779, "c": 11.086, "beta": 119.25}, "sites": [["Zn", "4e", 0.1151, 0.1836, 0.2694], ["H", "4e", 0.1324, 0.5561, 0.8442], ["H", "4e", 0.1464, 0.1326, 0.9787], ["H", "4e", 0.2242, 0.6167, 0.572], ["H", "4e", 0.2382, 0.5066, 0.0173], ["H", "4e", 0.2761, 0.5537, 0.444], ["H", "4e", 0.3545, 0.0805, 0.1415], ["H", "4e", 0.4047, 0.6925, 0.0191], ["H", "4e", 0.4896, 0.6397, 0.902], ["C", "4e", 0.1765, 0.5498, 0.4941], ["C", "4e", 0.1912, 0.0655, 0.0562], ["C", "4e", 0.2783, 0.5279, 0.9363], ["C", "4e", 0.4523, 0.6169, 0.9838], ["O", "4e", 0.045, 0.0705, 0.1129], ["O", "4e", 0.3521, 0.0742, 0.3986], ["Br", "4e", 0.1818, 0.6817, 0.1955], ["Br", "4e", 0.2878, 0.1545, 0.7544]], "relaxed_in": "r²SCAN+rVV10", "starting_structure": "a measured one from the Crystallography Open Database"}, "ground_state": {"method": "r²SCAN+rVV10", "program": "dft", "energy_above_hull_meV_per_atom": 164, "magnetic_order": "none"}, "notes_on_the_results": {"notes": ["Every transition is moved up by 0.93 eV, which makes the least direct gap 5.94 eV, as in HSE06. The band gap in HSE06 is 5.92 eV, and without phonons nothing is absorbed between the two.", "The transition across r²SCAN+rVV10's least direct gap, at Γ, is forbidden or nearly so: its Kane energy 2|p|²/m is under 0.01 eV. The first transition at that point whose mean Kane energy is 1 eV or more lies 0.77 eV higher.", "Some polarisation reaches 1 per μm at 5.96 eV, and at 6.13 eV all of them do, a spread of 0.17 eV. The first polarisation lies along b and the last at 10° from c, 90° apart.", "Up to 13 eV, the mean ε₂, smoothed by 0.1 eV, has peaks of 1.4 at 6.6 eV, 2.8 at 7.9 eV, 3.2 at 10.0 eV and 3.0 at 12.3 eV.", "Spin–orbit coupling, which is left out, narrows the band gap by 0.08 eV, and may move the onsets by as much.", "The onsets share the error of HSE06's gap. In our tests on crystals other than halides to which it gave 4 to 6 eV, HSE06 missed 14 measured band gaps by 0.4 eV on average, nearly always too narrow, and 28 edges of absorption by as much, either way."]}, "run_times": {"this_property": ["HSE06 single point with band energies (68 atoms, 8 k-points, bands at 5 k-points): 42 s on 32 vCPUs (AMD EPYC).", "r²SCAN+rVV10 single point with independent-particle optics (68 atoms, 24 k-points, 306 bands, k·p interpolation between the k-points): 80 s on 16 vCPUs (AMD EPYC).", "r²SCAN+rVV10 single point with independent-particle optics (68 atoms, 24 k-points, 1 k-point for the optics, 118 empty bands): 42 s on 16 vCPUs (AMD EPYC).", "Together these used 55 vCPU-minutes."]}}